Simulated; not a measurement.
{"formula": "FePd6Sb", "space_group": "P4/mmm", "property": "electric field gradients and quadrupole couplings", "method": {"name": "r²SCAN", "program": "our DFT code", "known_error": "In our tests on 74 crystals, none a known magnet or with a U, 83 quadrupole couplings lay typically 10% from the measured ones, but small ones can be far off, and in four salts with nearly degenerate d orbitals Fe's Mössbauer splittings were mostly 1.6 to 3 times too large."}, "notes": ["The gradients are for atoms at rest. Vzz is the tensor's principal value of largest size. A coupling is the size of eQVzz/h, for the isotope's tabulated quadrupole moment Q (Stone, IAEA, INDC(NDS)-0833, 2021). A site's number counts its element's sites in the structure's order.", "Spin–orbit coupling is left out, which can move the gradients at and beside Sb. In our tests it moved some heavy elements' by next to nothing, and Bi's in Bi₂Se₃ by over half.", "The gradients are those of the magnetic state, whose order, uneven filling of the orbitals or slight distortion can give a site a gradient or an asymmetry that the structure's symmetry forbids. Where it makes a site's atoms differ, the largest is given. An NQR line leaves out the hyperfine field of that order, which would split it.", "The remaining notes are on the crystal's structure and ground state.", "r²SCAN puts the magnetic metals Cr, Fe and Co too low in energy beside many of their compounds, so one that has been made can seem unstable, most of all where that element is among its competing phases.", "r²SCAN can give a metal moments that are too large, or that the real one lacks, and can choose the wrong order."], "caution": "Some of these results are doubtful; see the notes after them.", "values": {"sites": {"Fe": {"Vzz_1e21_V_per_m2": 0.77, "asymmetry": 0.0}, "Pd1": {"Vzz_1e21_V_per_m2": -4.35, "asymmetry": 0.0, "isotope": "105Pd", "quadrupole_coupling_size_MHz": 69.5, "highest_NQR_line_MHz": 20.8}, "Pd2": {"Vzz_1e21_V_per_m2": -9.45, "asymmetry": 0.0, "isotope": "105Pd", "quadrupole_coupling_size_MHz": 151, "highest_NQR_line_MHz": 45.3}, "Pd3": {"Vzz_1e21_V_per_m2": -6.95, "asymmetry": 0.15, "isotope": "105Pd", "quadrupole_coupling_size_MHz": 111, "highest_NQR_line_MHz": 33.1}, "Sb": {"Vzz_1e21_V_per_m2": 1.48, "asymmetry": 0.0, "Vzz_axis": "along c", "isotope": "121Sb", "quadrupole_coupling_size_MHz": 19.5, "highest_NQR_line_MHz": 5.84}}}, "structure": {"cell": {"a": 3.955, "c": 7.827}, "sites": [["Fe", "1a", 0, 0, 0], ["Pd", "1c", 0.5, 0.5, 0], ["Pd", "1d", 0.5, 0.5, 0.5], ["Pd", "4i", 0, 0.5, 0.2392], ["Sb", "1b", 0, 0, 0.5]], "relaxed_in": "r²SCAN", "starting_structure": "a calculated one from the Alexandria database"}, "ground_state": {"method": "r²SCAN", "program": "our DFT code", "energy_above_hull_meV_per_atom": 29, "magnetic_order": "antiferromagnetic"}, "notes_on_the_results": {"notes": ["By Löwdin's projections, Sb's p orbital along the axis of Vzz holds 1.06 electrons, and the two across it 1.05 each on average. These counts move charge from anions to cations, so they compare only between sites with like neighbours, and to about 0.03 electron. In our tests an imbalance of under 0.2 electron followed the gradient poorly.", "The gradient at Pd1, Pd2 and Pd3 is what is left of large parts that cancel. In our repeats of gradients over 0.3 × 10²¹ V/m² that passed our other checks, our DFT code's and VASP's sizes differed by over a quarter at 3 of 36 sites of Pd and 12 of 55 of Pt.", "At Fe, Pd1, Pd2 and Pd3, a coarser mesh of k-points may change the gradient by up to a quarter, or by 0.04 × 10²¹ V/m² where it is small."]}, "run_times": {"this_property": ["Our DFT code, r²SCAN single point with electric field gradients, 2 runs (16 atoms, spin-polarised): 50 s (392 k-points) and 73 s (768 k-points) on 16 vCPUs (AMD EPYC).", "Our DFT code, r²SCAN single point (16 atoms, 392 k-points, spin-polarised): 65 s on 16 vCPUs (AMD EPYC).", "Together these used 50 vCPU-minutes."]}}